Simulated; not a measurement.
{"formula": "Na2P2S6", "space_group": "P2_1/m", "property": "electric field gradients and quadrupole couplings", "method": {"name": "r²SCAN", "program": "dft", "known_error": "In our tests on 74 crystals, 83 quadrupole couplings of various elements lay typically 10% from the measured ones, and within 25% four times in five, though small ones can be far off."}, "notes": ["The gradients are for atoms at rest. Vzz is the tensor's principal value of largest size. A coupling is the size of eQVzz/h, for the isotope's tabulated quadrupole moment Q (Stone, IAEA, INDC(NDS)-0833, 2021). A site's number counts its element's sites in the structure's order.", "The remaining notes are on the crystal's structure and ground state.", "The gap in r²SCAN is typically 20 to 30% too narrow, by our tests."], "structure": {"cell": {"a": 6.742, "b": 7.89, "c": 9.062, "beta": 91.44}, "sites": [["Na", "4f", 0.1949, 0.0155, 0.3011], ["P", "2e", 0.7155, 0.25, 0.3754], ["P", "2e", 0.8344, 0.25, 0.0688], ["S", "2e", 0.1277, 0.25, 0.0571], ["S", "2e", 0.4578, 0.25, 0.4754], ["S", "2e", 0.6695, 0.25, 0.8871], ["S", "2e", 0.9554, 0.25, 0.5095], ["S", "4f", 0.2639, 0.5529, 0.7836]], "relaxed_in": "r²SCAN", "starting_structure": "a calculated one from the Materials Project"}, "values": {"sites": {"Na": {"Vzz_1e21_V_per_m2": 0.67, "asymmetry": 0.25, "Vzz_axis": "towards a neighbouring S", "isotope": "23Na", "quadrupole_coupling_size_MHz": 1.69, "highest_NQR_line_MHz": 0.856}, "P1": {"Vzz_1e21_V_per_m2": -3.74, "asymmetry": 0.65}, "P2": {"Vzz_1e21_V_per_m2": -5.47, "asymmetry": 0.49}, "S1": {"Vzz_1e21_V_per_m2": 19.1, "asymmetry": 0.1, "isotope": "33S", "quadrupole_coupling_size_MHz": 32.1, "highest_NQR_line_MHz": 16.1}, "S2": {"Vzz_1e21_V_per_m2": 19.3, "asymmetry": 0.15, "isotope": "33S", "quadrupole_coupling_size_MHz": 32.3, "highest_NQR_line_MHz": 16.2}, "S3": {"Vzz_1e21_V_per_m2": 19.5, "asymmetry": 0.23, "isotope": "33S", "quadrupole_coupling_size_MHz": 32.7, "highest_NQR_line_MHz": 16.5}, "S4": {"Vzz_1e21_V_per_m2": 18.8, "asymmetry": 0.09, "isotope": "33S", "quadrupole_coupling_size_MHz": 31.5, "highest_NQR_line_MHz": 15.8}, "S5": {"Vzz_1e21_V_per_m2": -20.8, "asymmetry": 0.57, "isotope": "33S", "quadrupole_coupling_size_MHz": 35.0, "highest_NQR_line_MHz": 18.4}}}, "ground_state": {"method": "r²SCAN", "program": "dft", "energy_above_hull_meV_per_atom": 0, "magnetic_order": "none"}, "run_times": {"this_property": ["r²SCAN single point with electric field gradients (20 atoms, 80 k-points): 8 s on 16 vCPUs (AMD EPYC)."]}}